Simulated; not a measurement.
{"formula": "Mo2BC", "space_group": "Cmcm", "property": "relaxed structure and ground state", "method": {"name": "r²SCAN", "program": "VASP 6.6.1", "in_general": "The crystal is relaxed with density functional theory in VASP, a plane-wave PAW code, using r²SCAN, a meta-GGA functional, with spin. DFT starts from a learned potential's guess (PET-MAD or PET-OMat) where that lies near the starting structure, and from the starting structure too where the guess goes far. A few collinear magnetic orders are tried wherever a moment survives, and the relaxation keeps the starting symmetry unless such an order lowers it. All this is at 0 K, for perfectly ordered crystals, without zero-point energy, spin–orbit coupling, a Hubbard U or long-range dispersion forces. VASP gives the energies, forces and stresses, and our own optimiser moves the atoms and the cell, with the stress corrected for the finite cutoff."}, "values": {"volume_Å3_per_atom": 10.33, "density_g_per_cm3": 8.62, "formation_energy_eV_per_atom": -0.282, "cohesive_energy_eV_per_atom": 6.53, "band_gap_eV": 0.0, "magnetic_order": "none"}, "structure": {"cell": {"a": 3.096, "b": 17.412, "c": 3.067}, "sites": [["Mo", "4c", 0, 0.0717, 0.25], ["Mo", "4c", 0, 0.3154, 0.25], ["B", "4c", 0, 0.4716, 0.25], ["C", "4c", 0, 0.1914, 0.25]], "relaxed_in": "r²SCAN", "starting_structure": "a calculated one from the Materials Project", "before_relaxation": {"space_group": "Cmcm", "cell": {"a": 3.115, "b": 17.541, "c": 3.077}, "sites": [["Mo", "4c", 0, 0.0719, 0.25], ["Mo", "4c", 0, 0.3145, 0.25], ["B", "4c", 0, 0.4721, 0.25], ["C", "4c", 0, 0.1912, 0.25]]}}, "notes_on_the_results": {"notes": ["Relaxed Mo₂BC: space group Cmcm, 8 atoms in the primitive cell, 10.33 Å³ per atom, 8.62 g/cm³", "Neighbours: Mo1 has 1 C at 2.08 Å, 6 B (4 at 2.31 and 2 at 2.33 Å) and 10 Mo at 2.93 to 3.10 Å. Mo2 has 5 C (1 at 2.16 and 4 at 2.18 Å), 1 B at 2.72 Å and 12 Mo at 2.94 to 3.15 Å [MoC₅B octahedron, uneven bonds, angles 87 to 93°]. B has 2 B at 1.83 Å (114° apart) and 7 Mo (4 at 2.31, 2 at 2.33 and 1 at 2.72 Å). C has 6 Mo (1 at 2.08, 1 at 2.16 and 4 at 2.18 Å).", "Formation energy: −0.282 eV per atom, from bcc Mo (space group Im-3m), α-rhombohedral B (space group R-3m) and graphite (space group P6_3/mmc).", "Magnetism: no moments. No lower state came from starting with parallel spins.", "Band gap (r²SCAN): none, so it is a metal. The density of states at the Fermi level, averaged over about 0.1 eV, is 0.36 per eV per atom."]}, "run_times": {"this_calculation": ["VASP, r²SCAN single point, 4 runs (8 atoms): from 84 s (280 k-points, light settings) to 2.9 min (280 k-points, spin-polarised, light settings) on 4 vCPUs (AMD EPYC), summing to 8.6 min.", "The learned potential PET-OMat, finite-difference Hessian to precondition DFT's relaxation, 2 runs (8 atoms): 7 to 8 s each on 4 vCPUs.", "VASP, r²SCAN relaxation, 2 runs (8 atoms): 1.9 min (640 k-points, 2 steps) and 2.5 min (240 k-points, 4 steps) on 16 vCPUs (AMD EPYC).", "VASP, r²SCAN single point with band energies (8 atoms, 640 k-points, bands at 264 k-points): 2.3 min on 16 vCPUs (AMD EPYC).", "Together these used 2.4 vCPU-hours."]}}